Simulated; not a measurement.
{"formula": "K2Pd3Te4", "space_group": "Fmmm", "property": "refractive index and optical absorption", "method": {"name": "r²SCAN+rVV10 by independent particles, moved to HSE06's gap, without excitons, local fields, phonons or spin–orbit coupling", "program": "dft", "known_error": "In our tests on 54 crystals with direct gaps over 1.2 eV, it missed the refractive index measured below the gap by 3% on average, while Abbe numbers were about a quarter too high, and absorption near the edge was often only half the measured."}, "notes": ["If p, d or f levels of Te form a band edge, spin–orbit coupling mixes them, which can brighten a weak or forbidden transition, though not one that parity forbids, and can shrink the spread between polarisations.", "The onsets share the error of HSE06's gap. In our tests on nine compounds of Pd, Pt or Ir without moments, none an oxide, fluoride or chloride, HSE06 missed the measured gap by 0.3 eV on average, either way.", "Coordinates of k are in the reciprocal axes of the conventional cell.", "The remaining notes are on the crystal's structure and ground state.", "Without spin–orbit coupling, a narrow gap in r²SCAN+rVV10 of a compound of Sb, Te, Hg or Tl can be too wide as well as too narrow."], "values": {"refractive_index_at_long_wavelengths": 3.34, "electronic_permittivity": 11.2, "refractive_index_at_589_nm": 4.03, "refractive_index_at_589_nm_by_polarisation": {"along a": 4.38, "along b": 4.3, "along c": 3.48}, "birefringence_at_long_wavelengths": 0.601, "birefringence_at_589_nm": 0.901, "abbe_number": null, "onset_of_direct_absorption_at_1_per_μm_eV": 0.97, "onset_above_band_gap_eV": 0.38, "onset_of_direct_absorption_at_10_per_μm_eV": 1.55, "direct_absorption_at_589_nm_per_μm": 34, "efficiency_of_an_ideal_solar_cell_0.5_μm_thick_by_direct_absorption_percent": 14.7}, "structure": {"cell": {"a": 6.457, "b": 12.017, "c": 13.525}, "sites": [["K", "8i", 0, 0, 0.3625], ["Pd", "4a", 0, 0, 0], ["Pd", "8e", 0.25, 0.25, 0], ["Te", "16m", 0, 0.161, 0.1314]], "relaxed_in": "r²SCAN+rVV10", "starting_structure": "a calculated one, made by putting other elements into a structure from the Materials Project or the Crystallography Open Database and relaxing it with the learned potential PET-OMat"}, "ground_state": {"method": "r²SCAN+rVV10", "program": "dft", "energy_above_hull_meV_per_atom": 7, "magnetic_order": "none"}, "notes_on_the_results": {"notes": ["Every transition is moved up by 0.42 eV, which makes the least direct gap 0.90 eV, as in HSE06. The band gap in HSE06 is 0.60 eV, and without phonons nothing is absorbed between the two.", "The transition across r²SCAN+rVV10's least direct gap, at a point near k = (0.67, 0, 0), is weak: its Kane energy 2|p|²/m is 0.30 eV, as a mean over polarisations (0.00 along a, 0.00 along b and 0.90 along c). The first transition at that point whose mean Kane energy is 1 eV or more lies 0.74 eV higher.", "Some polarisation reaches 1 per μm at 0.91 eV, and at 1.36 eV all of them do, a spread of 0.44 eV. By axis, it is first reached at 1.36 eV along a, 1.15 eV along b and 0.91 eV along c.", "Up to 8 eV, the mean ε₂, smoothed by 0.1 eV, has peaks of 15 at 2.2 eV and 7.7 at 5.2 eV.", "Light of 589 nm lies above the direct gap, so the index there is the real part of a complex one, which we haven't tested and which can change fast with the wavelength. The mean index doesn't rise from 656 nm to 486, where it is 3.88 and 2.91, so it has no Abbe number.", "Sunlight (AM1.5G) offers 62.4 mA/cm² above the band gap of 0.60 eV, of which a film 500 nm thick on a mirror, with no reflection at its front, absorbs 49.3 by direct transitions. With only the radiative loss of a perfect absorber with that gap, a film's efficiency would be 14.7%."]}, "run_times": {"this_property": ["HSE06 single point with band energies, 2 runs (9 atoms, 81 k-points): 25 s (bands at 6 k-points) and 26 s (bands at 8 k-points) on 16 vCPUs (AMD EPYC).", "HSE06 single point (9 atoms, 81 k-points): 17 s on 16 vCPUs (Intel Xeon 6975P-C).", "r²SCAN+rVV10 single point with independent-particle optics (9 atoms, 160 k-points, 80-point k-mesh for the optics, 130 bands, k·p interpolation between the k-points): 71 s on 4 vCPUs (Intel Xeon).", "r²SCAN+rVV10 single point with independent-particle optics (9 atoms, 160 k-points, 1 k-point for the optics, 28 empty bands): 49 s on 4 vCPUs (Intel Xeon).", "Together these used 26 vCPU-minutes."]}}